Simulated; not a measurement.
{"formula": "Y2Rh4Ge3Sb", "space_group": "P-4m2", "property": "optical response and colour of a metal", "method": {"name": "r²SCAN", "program": "dft", "known_error": "In our tests on 21 metals, its reflectance near 633 nm missed the measured one by 4 percentage points in the median, but by 19 to 28 in copper, TiN and AuAl₂, and in an earlier test by 38 in VN."}, "notes": ["The spectrum is that of independent particles, without local fields or spin–orbit coupling. The free electrons' damping isn't calculated, but taken as 0.1 eV. The transitions between bands are smeared by 0.1 eV, and their lifetimes, which would smooth peaks and dips, are left out.", "A reflectance is a flat surface's at normal incidence, and the colour is that of its mirror reflection in daylight. They and ε are means over polarisations. The film is free-standing and has that mean ε, and the sunlight is AM1.5G. The sphere is far smaller than the wavelength, and a value for a range is a mean over photon energy.", "The lowest plasmon is taken as the first energy at which ε₁ rises through zero with an ε₂ under 2, or under 5 if that zero is sharp. The strongest peak of energy loss can lie far higher. Over 8 eV ε₁ often grazes zero, so the plasmon can be many eV wide, and another zero could have counted. Its energy hasn't been tested against measurement."], "values": {"unscreened_plasma_energy_of_free_electrons_eV": 3.97, "least_unscreened_plasma_energy_over_polarisations_eV": 2.74, "polarisation_of_plasmon_and_onset": "across c", "lowest_plasmon_eV": 18.23, "interband_onset_eV": null, "reflectance_percent": {"450 nm": 41, "550 nm": 48, "633 nm": 55, "650 nm": 55}, "permittivity_at_633_nm": {"ε1": -3.4, "ε2": 16}, "interband_ε2": {"0.5 eV": 50, "0.75 eV": 50, "1 eV": 36, "1.25 eV": 31, "1.5 eV": 20, "2 eV": 15, "3 eV": 9.8, "5 eV": 7.6}, "plasmonic_quality_−ε1/ε2_at_633_nm": 0.22, "colour_CIELAB": {"L*": 75, "a*": 3, "b*": 8, "C*": 8}, "sunlight_absorbed_by_an_opaque_piece_percent": 43, "daylight_through_a_10_nm_film_percent": 34, "width_of_hyperbolic_range_eV": 0.0, "absorption_of_a_small_sphere_in_water_um2_per_um3": {"400 to 700 nm": 21, "700 to 1350 nm": 6.0}, "mean_interband_ε2_from_800_to_2500_nm": 38}, "structure": {"cell": {"a": 4.211, "c": 10.312}, "sites": [["Y", "2g", 0, 0.5, 0.242], ["Rh", "1a", 0, 0, 0], ["Rh", "1b", 0.5, 0.5, 0], ["Rh", "2g", 0, 0.5, 0.6396], ["Ge", "1c", 0.5, 0.5, 0.5], ["Ge", "2g", 0, 0.5, 0.8731], ["Sb", "1d", 0, 0, 0.5]], "relaxed_in": "r²SCAN", "starting_structure": "a calculated one from the Alexandria database"}, "ground_state": {"method": "r²SCAN", "program": "dft", "energy_above_hull_meV_per_atom": 85, "magnetic_order": "none"}, "notes_on_the_results": {"notes": ["The free electrons' plasma energy is 3.97 eV (4.5 across c and 2.7 along c). The plasmon is given for light polarised across c, where the crystal conducts best. That polarisation's ε₁ first rises through zero at 2.67 eV, but with an ε₂ of 10 that is too damped to count as a plasmon. The lowest zero that is sharp, or has little loss, is the plasmon at 18.23 eV.", "For light polarised across c, the ε₂ of the transitions between bands is already over 1 at 0.3 eV, the lowest energy that is looked at, so no onset is given. A clear window, in which it stays under 1 just above the plasmon, is looked for only where the plasmon lies under 5 eV.", "At 633 nm, depending on the polarisation, it reflects 54% across c and 57% along c, a contrast of 3 points.", "The absorption of a small sphere of it in water has no strong, clear peak between 0.5 and 5 eV, but rises to 48 μm² per μm³ by 5 eV. The sphere's plasmon needs ε₁ near −3.5 and a small ε₂.", "From 4.61 eV to 6.42 eV, ε₁ is negative for one polarisation and positive for another, and that is the widest of several such stretches. But to count as hyperbolic it has to be larger in size than ε₂ in both, and no such range is 0.05 eV wide. Within that stretch it comes nearest at 4.80 eV, where ε is 1.8 + 7.5i across c and −1.3 + 9.1i along c."]}, "run_times": {"this_property": ["r²SCAN single point with independent-particle optics (10 atoms, 300 k-points, 75-point k-mesh for the optics, 160 bands, k·p interpolation between the k-points): 1.9 min on 4 vCPUs (Intel Xeon)."]}}